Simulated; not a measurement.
{"material": "amorphous Si₆₂Al₃₈ oxide", "nominal_atomic_percent": {"Al": 13.52, "O": 64.41, "Si": 22.06}, "how_its_cells_were_made": "The learned potential PET-MAD-S 1.6 cooled 6 melts of about 103 atoms (starting temperature 3800 to 4400 K) at 83 to 96 K/ps, with its pressure corrected to DFT's, to 45% of their starting temperature, and then to 300 K in a few ps. VASP, in r²SCAN+rVV10 without spin, then relaxed each glass's atoms and volume at 0 K. Springs kept the hot anions from pairing. So fast a quench leaves more disorder than a real glass has, and the composition may really crystallise or unmix.", "cell": "Number 2 of 6. One cell's values scatter about the glass's.", "atoms_in_the_cell": {"Al": 14, "O": 67, "Si": 23}, "structure": {"method": "A learned potential's quench, last relaxed in r²SCAN+rVV10 by our DFT code.", "cubic_cell_side_angstrom": 11.479, "positions_angstrom": {"Al": [[3.48, 8.46, 0.5], [7.51, 10.81, 5.37], [9.01, 3.84, 10.27], [0.17, 0.7, 6.64], [1.93, 5.46, 6.91], [2.43, 2.07, 6.68], [10.11, 6.2, 9.8], [1.43, 1.79, 3.41], [5.83, 4.63, 1.83], [3.42, 11.41, 11.27], [0.79, 3.78, 5.31], [7.53, 6.04, 0.38], [1.51, 1.68, 9.61], [9.04, 7.18, 6.15]], "O": [[2.9, 2.48, 0.66], [0.81, 6.2, 2.84], [5.51, 7.76, 4.24], [1.26, 1.43, 7.87], [4.72, 5.68, 9.24], [3.19, 0.82, 9.73], [8.75, 5.57, 10.75], [11.1, 10.48, 0.8], [9.08, 11.47, 2.12], [8.71, 2.56, 2.83], [1.13, 5.61, 5.28], [3.4, 4.93, 11.47], [8.38, 10.49, 6.78], [3.94, 8.41, 2.15], [3.36, 6.38, 7.05], [4.48, 8.26, 8.55], [9.42, 5.68, 6.83], [8.08, 0.71, 4.54], [5.97, 5.18, 0.08], [3.06, 6.87, 4.05], [0.56, 8.61, 9.08], [8.04, 0.49, 8.92], [0.49, 1.09, 2.17], [10.94, 3.59, 6.4], [5.01, 5.92, 2.55], [9.52, 8.86, 2.18], [10.53, 8.43, 6.76], [5.61, 1.7, 9.08], [7.71, 3.01, 9.6], [9.37, 3.18, 0.34], [2.41, 6.81, 9.4], [0.46, 5.62, 7.79], [9.49, 7.32, 4.45], [5.15, 3.09, 1.99], [0.58, 1.0, 10.88], [1.85, 8.3, 11.46], [0.61, 10.54, 6.24], [3.15, 1.71, 3.15], [7.33, 7.7, 0.61], [4.1, 9.84, 10.81], [1.18, 1.69, 5.28], [1.05, 4.28, 0.97], [6.55, 9.2, 10.0], [0.87, 3.56, 3.52], [0.07, 6.53, 10.66], [10.35, 9.79, 4.47], [1.78, 3.36, 9.98], [8.69, 9.88, 11.44], [3.88, 1.32, 7.14], [6.7, 0.91, 2.38], [7.37, 7.67, 6.18], [9.57, 7.6, 8.95], [7.69, 4.8, 1.77], [10.09, 0.95, 7.26], [2.17, 11.04, 0.86], [0.92, 8.19, 4.83], [7.8, 9.32, 4.19], [2.25, 3.76, 6.42], [10.07, 10.26, 8.72], [4.95, 10.75, 8.54], [10.26, 4.65, 2.33], [6.92, 0.99, 11.2], [4.54, 7.32, 11.22], [4.61, 0.7, 0.96], [5.98, 10.0, 5.62], [6.33, 10.17, 0.96], [10.12, 4.48, 9.02]], "Si": [[6.24, 0.29, 0.99], [10.56, 8.76, 8.45], [4.42, 0.78, 8.54], [9.61, 10.2, 1.26], [6.52, 8.56, 5.15], [9.03, 3.75, 1.79], [10.59, 4.78, 7.43], [9.3, 8.75, 3.77], [4.39, 7.26, 3.19], [5.05, 9.44, 9.47], [2.23, 3.81, 11.44], [1.21, 7.57, 10.2], [4.61, 5.79, 10.85], [11.42, 9.26, 5.56], [9.12, 11.32, 7.91], [1.48, 6.79, 4.21], [3.77, 6.81, 8.53], [8.2, 1.04, 3.0], [7.24, 9.17, 0.0], [0.7, 0.21, 0.81], [3.95, 2.07, 1.82], [7.11, 1.55, 9.68], [0.38, 4.72, 2.36]]}}, "density": {"method": "The volume that VASP's r²SCAN+rVV10 gave after the learned potential's quench.", "known_error": "It was 4% from the measured density (root mean square) in 45 oxide glasses and dense films.", "g_per_cm3": 2.3}, "thermal_conductivity": {"method": "Calculated by the harmonic theory of Allen and Feldman, in r²SCAN+rVV10 without spin, by our plane-wave PAW DFT code. That relaxed the cell's atoms again at its volume, to 0.003 eV/Å, and found its force constants by perturbation theory, at 500 eV and Γ. They were interpolated to 4×4×4 wavevectors, with the long-ranged forces of the Born charges. A mode's diffusivity sums its couplings to the others by the heat flux, and we gave that sum's delta function a Gaussian's standard deviation of 1.4 meV, which is four spacings of the lower half of the modes. The modes have Bose–Einstein statistics, and the structure is frozen at every temperature. Anharmonicity, the long free paths of sound waves, any electrons' heat and a film's interfaces are left out.", "known_error": "It usually reads low, and it failed its check on films. For about 55 bulk oxide glasses at room temperature, it gave a median 0.8 of the measured value, and 0.65 to 1.1 for eight in ten. About a quarter of those were measured as diffusivities, which we multiplied by our own heat capacities. For 19 oxide and nitride films the median was 0.8 too, but that range was 0.5 to 1.6, and it predicted the changes between one laboratory's films no better than assuming none. In–Zn and In–Ga–Zn oxides read 0.45 to 0.75, and no oxide of Hf or Zr could be checked. Other temperatures are nearly unchecked, and the cold values can be much lower still, as Si₃N₄'s was at 100 K.", "at_300_k_w_per_m_k": 0.867, "along_x_y_and_z_at_300_k_w_per_m_k": [0.96, 0.864, 0.778], "by_temperature_w_per_m_k": {"100 K": 0.42, "150 K": 0.591, "200 K": 0.713, "250 K": 0.801, "300 K": 0.867, "400 K": 0.957, "500 K": 1.01, "600 K": 1.05}}, "dielectric_response": {"method": "Perturbation theory in r²SCAN+rVV10 by our DFT code, on a shifted 2×2×2 mesh, with the ions' part from the harmonic modes at Γ. One soft mode can dominate that part in a cell.", "known_error": "These weren't themselves checked against measurements. In 356 oxide cells both constants were a median 2% above those of a method in VASP, whose static constant erred by about 25% against measured oxides. That one was 1.6 to 1.8 times too high for five of nine films with much La or Zr, and only 0.4 to 0.6 of the four highest measured constants, those of Nb₂O₅, SrTa₂O₆, LaLuO₃ and a bismuth borate.", "electronic_dielectric_constant": 2.21, "static_dielectric_constant": 4.41, "mean_born_charges_e": {"Al": 2.59, "O": -1.62, "Si": 3.14}}, "run_times": ["r²SCAN+rVV10 relaxation, perturbation theory with a field and Allen–Feldman sums in our DFT code (104 atoms): 437 s on 16 vCPUs (AMD EPYC)."]}